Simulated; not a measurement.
{"material": "amorphous SiO₂/largely crystalline HfO₂ with an oxide layer of Ho, at 3.6×10¹⁴ cations/cm²", "family": "thinner and thicker dipole layers between amorphous silica and largely crystalline hafnia", "design": {"dopant": "Ho", "codopant": null, "share": 50, "cations": 4}, "added_cations_1e14_per_cm2": {"Ho": 3.63}, "method": "Learned potentials made this structure. NEP89 quenched the two films, and PET-MAD relaxed them, and then, with every mass set to 25 u, melted the middle of the stack at 5000 K, held it at 3200 K for 4.5 ps, cooled it to 1400 K in 9 ps and then to 100 K, and relaxed it. r²SCAN in our DFT code at 500 eV (PAW, Γ point, dipole correction) then relaxed it for up to 12 steps, towards 0.12 eV/Å. Atoms tagged 0 stayed where the potentials put them, and those tagged 2 moved as one body. The undoped stacks' and crystalline oxides' values were calculated beforehand in our DFT code, with the same PAW files. A threshold shift is the vacuum step of a blank, which is the same stack with a layer of HfO₂, less this stack's. The learned potential is poor for open 4f shells, so it melted Y in place of Ho, and only the DFT relaxation tells the two apart. There Ho is trivalent, with its 4f electrons held in the core, so their levels are left out of the gap. The blank's layer has as many cations as this one. What HSE06 adds to the blank is taken from a blank with eight. No cell was tested for whether bonds still join the silica to the hafnia.", "check_against_measurements": "At this dose the method failed its check. With La, Al and Y, mean shifts from the blank were 0.165 V off, where predicting no shift gives 0.166, though the three came out in the measured order. From the stack with no layer, which wasn't the check's zero, they were 0.05 V off. The measured values were interpolated or scaled from other doses, and the other elements and quantities are unchecked at this one. No measured shift was compared for Ho.", "limits": "There is no silicon channel, gate metal or fixed charge, and the layer was put at the interface by hand. The potentials have no explicit long-range electrostatics. PET-MAD's energies favour large dipoles more than r²SCAN's do, so it probably exaggerates differences between layers. The slab's free faces can set its gap. The melt's height is fixed by an assumed volume for each oxide, which the added thickness mostly repeats.", "note": "This is one small glass. Its step scatters from glass to glass by 0.6 to 1.2 V, depending on the layer, so only the mean of many is a prediction. A state's shares are as our DFT code divides it among the atoms, and another division would give other shares.", "caution": "Some of these results are doubtful; see the notes after them.", "zero_of_the_shifts": "The blank only adds HfO₂ to HfO₂, which should shift nothing, yet its vacuum step lies 0.21 ± 0.05 V from that of the stack with no layer, for an unknown cause. So the zero of these shifts is unsure by about that much, and those from the blank were mostly more negative than the measured ones. This layer's mean shift is negative from the blank and positive from the stack with no layer, so the calculation doesn't show which way it moves a threshold.", "threshold_shift_of_all_cells_V": {"mean": -0.063, "standard_error": 0.062, "cells": 128, "mean_from_the_stack_with_no_layer": 0.15}, "r2SCAN": {"vacuum_step_hafnia_less_silica_eV": -1.158, "slab_gap_eV": 3.951, "highest_filled_state_shares": {"Si": 0.0, "O": 0.94, "Hf": 0.04, "Ho": 0.02}, "lowest_empty_state_shares": {"Si": 0.0, "O": 0.41, "Hf": 0.59, "Ho": 0.0}, "threshold_shift_V": -0.074, "largest_force_left_eV_per_angstrom": 0.102, "dopants": {"Ho": {"effective_coordination_number": 5.19, "oxygen_bond_angstrom": 2.252, "share_of_its_oxygens_on_Si": 0.39, "share_of_its_oxygens_on_Hf": 0.67}}, "Si_O_Si_bridges": 42, "oxygens_on_one_Si": 12, "O_O_bonds": 0}, "structure_from_the_learned_potentials": {"cell_angstrom": [10.5, 10.5, 28.0], "elements": "Si Si O O Si O Si O Si Si O O O O O O Si O O Si O O Si O O O O O Si O O O O Si O O Si Si O O Si O Si Si O O Si Si O O O O O O Si O O O O O O O Si O O Si O Si Si O O Si O O O Hf Hf O Hf Hf O Hf Hf O O O O O O Hf O O O O O O O O O Hf Hf O O O Hf Hf O O O Hf O O O O Hf O Hf O O Hf Hf O Hf Hf Hf Hf O O O O O Hf O Hf O O O O O Hf O O O Hf O Ho O O Ho O O Ho Ho O", "tags": "1010111100011110001000011011000000011001111000111010100111000110000100011122122211121221221112212221211211121222212111221211212111222211212111221111111111", "positions_angstrom": [[3.045, 5.99, 13.067], [3.743, 7.962, 6.246], [7.748, 1.79, 15.539], [6.683, 7.696, 8.141], [8.849, 8.034, 12.174], [1.234, 7.726, 9.637], [6.628, 10.021, 12.278], [2.695, 5.591, 9.27], [7.82, 4.75, 7.299], [2.595, 2.684, 7.576], [5.491, 1.182, 6.413], [3.647, 1.933, 13.259], [6.4, 4.963, 12.46], [5.668, 9.205, 15.476], [6.373, 10.244, 10.663], [7.615, 5.301, 8.818], [2.109, 6.927, 8.556], [10.08, 1.79, 8.412], [6.182, 6.662, 10.569], [6.416, 6.373, 9.026], [4.412, 10.348, 8.375], [3.906, 3.559, 7.895], [4.159, 0.345, 6.838], [9.944, 0.989, 14.243], [7.332, 8.558, 12.357], [9.396, 4.462, 7.136], [5.118, 10.176, 12.911], [2.631, 10.131, 12.782], [6.806, 7.455, 6.53], [1.114, 6.364, 7.424], [6.284, 1.548, 8.909], [2.072, 2.208, 9.012], [2.573, 7.153, 5.394], [4.028, 4.717, 9.016], [5.128, 5.672, 8.363], [8.765, 6.427, 12.439], [10.464, 8.717, 9.438], [6.64, 1.864, 7.344], [7.368, 5.939, 6.274], [4.19, 6.6, 12.086], [2.996, 3.22, 14.025], [3.188, 3.292, 15.61], [8.429, 0.649, 14.624], [9.496, 8.738, 6.602], [3.752, 9.564, 5.946], [1.523, 3.654, 6.902], [3.853, 0.599, 12.36], [0.726, 1.33, 9.495], [4.65, 4.426, 10.514], [0.493, 5.216, 5.206], [8.857, 4.123, 13.268], [6.892, 3.44, 7.067], [3.668, 4.504, 13.31], [9.544, 8.254, 8.163], [1.056, 6.641, 5.832], [9.532, 8.588, 10.786], [0.674, 10.168, 9.303], [0.471, 1.509, 11.054], [3.296, 7.754, 7.811], [2.926, 1.389, 6.685], [8.011, 1.134, 6.946], [1.362, 3.36, 13.806], [5.313, 5.6, 11.459], [10.473, 7.84, 5.649], [5.292, 7.533, 5.914], [9.605, 1.288, 6.918], [10.063, 10.273, 6.536], [5.285, 0.493, 9.664], [0.107, 3.94, 6.198], [7.954, 8.522, 6.059], [10.096, 2.412, 5.81], [7.768, 5.303, 13.234], [3.297, 0.237, 16.835], [0.136, 6.223, 14.922], [1.933, 4.035, 20.977], [8.652, 0.534, 22.358], [7.081, 2.452, 17.302], [4.651, 7.54, 20.783], [3.406, 0.536, 22.368], [6.067, 2.286, 21.258], [7.385, 5.814, 14.721], [1.923, 9.337, 17.487], [10.016, 3.956, 18.562], [9.903, 4.038, 20.772], [0.635, 2.275, 19.146], [9.902, 0.537, 20.776], [4.702, 2.29, 22.734], [5.82, 9.162, 18.954], [4.652, 0.54, 20.78], [0.819, 5.786, 21.258], [8.591, 9.456, 18.433], [9.873, 8.637, 13.288], [5.918, 7.284, 17.154], [9.9, 7.538, 20.773], [1.932, 7.538, 20.978], [6.184, 0.604, 17.349], [9.95, 2.289, 22.732], [7.51, 9.287, 22.782], [7.509, 5.782, 22.787], [6.895, 9.152, 16.964], [6.066, 9.286, 21.26], [8.706, 2.126, 18.398], [5.959, 2.407, 19.127], [2.259, 2.287, 22.794], [9.735, 7.682, 18.649], [9.83, 0.526, 18.713], [3.513, 2.349, 18.526], [2.26, 9.287, 22.793], [8.524, 7.342, 16.941], [3.404, 7.536, 22.37], [7.181, 0.536, 20.967], [4.652, 4.044, 20.783], [1.932, 0.536, 20.98], [3.264, 7.868, 16.882], [0.819, 2.286, 21.262], [0.573, 9.224, 19.167], [0.185, 4.888, 13.464], [8.36, 4.437, 17.492], [9.951, 9.283, 22.733], [8.655, 7.533, 22.359], [7.12, 5.761, 16.664], [7.508, 2.284, 22.781], [4.539, 0.493, 18.57], [4.492, 7.487, 18.601], [0.818, 9.286, 21.261], [10.108, 8.198, 15.329], [7.182, 4.036, 20.968], [1.32, 9.14, 15.268], [5.793, 5.782, 19.202], [3.366, 5.616, 18.238], [7.178, 7.534, 20.974], [3.404, 4.036, 22.369], [9.95, 5.784, 22.729], [8.655, 4.034, 22.357], [0.075, 5.841, 19.121], [0.586, 0.422, 17.2], [4.701, 5.787, 22.744], [5.833, 4.097, 16.98], [2.258, 5.787, 22.789], [4.634, 4.096, 18.678], [0.595, 7.66, 17.166], [8.489, 9.693, 15.512], [4.703, 9.289, 22.739], [6.064, 5.784, 21.266], [3.307, 9.311, 18.987], [2.06, 5.944, 16.46], [7.615, 0.459, 13.166], [0.838, 4.112, 17.102], [3.696, 8.958, 14.831], [3.036, 6.801, 14.464], [1.561, 5.867, 12.421], [1.956, 2.186, 17.046], [0.5, 0.118, 12.696], [4.15, 0.943, 10.784]]}, "structure_after_r2SCAN": {"cell_angstrom": [10.5, 10.5, 28.0], "elements": "Si Si O O Si O Si O Si Si O O O O O O Si O O Si O O Si O O O O O Si O O O O Si O O Si Si O O Si O Si Si O O Si Si O O O O O O Si O O O O O O O Si O O Si O Si Si O O Si O O O Hf Hf O Hf Hf O Hf Hf O O O O O O Hf O O O O O O O O O Hf Hf O O O Hf Hf O O O Hf O O O O Hf O Hf O O Hf Hf O Hf Hf Hf Hf O O O O O Hf O Hf O O O O O Hf O O O Hf O Ho O O Ho O O Ho Ho O", "tags": "1010111100011110001000011011000000011001111000111010100111000110000100011122122211121221221112212221211211121222212111221211212111222211212111221111111111", "positions_angstrom": [[2.942, 6.025, 12.884], [3.743, 7.962, 6.246], [7.757, 1.842, 15.331], [6.683, 7.696, 8.141], [8.77, 8.013, 12.065], [1.232, 7.735, 9.631], [6.594, 10.018, 12.199], [2.694, 5.592, 9.265], [7.82, 4.75, 7.299], [2.595, 2.684, 7.576], [5.491, 1.182, 6.413], [3.626, 1.979, 13.23], [6.307, 4.95, 12.453], [5.594, 9.249, 15.273], [6.332, 10.186, 10.589], [7.615, 5.301, 8.818], [2.109, 6.927, 8.556], [10.08, 1.79, 8.412], [6.184, 6.644, 10.568], [6.416, 6.373, 9.026], [4.412, 10.348, 8.375], [3.906, 3.559, 7.895], [4.159, 0.345, 6.838], [9.953, 1.001, 14.059], [7.265, 8.542, 12.31], [9.396, 4.462, 7.136], [5.101, 10.236, 12.837], [2.631, 10.174, 12.697], [6.806, 7.455, 6.53], [1.114, 6.364, 7.424], [6.284, 1.548, 8.909], [2.072, 2.208, 9.012], [2.573, 7.153, 5.394], [4.028, 4.717, 9.016], [5.128, 5.672, 8.363], [8.693, 6.398, 12.28], [10.467, 8.726, 9.419], [6.64, 1.864, 7.344], [7.368, 5.939, 6.274], [4.103, 6.643, 11.925], [2.957, 3.299, 13.916], [3.134, 3.478, 15.497], [8.436, 0.683, 14.442], [9.496, 8.738, 6.602], [3.752, 9.564, 5.946], [1.523, 3.654, 6.902], [3.845, 0.666, 12.308], [0.728, 1.334, 9.493], [4.644, 4.398, 10.493], [0.493, 5.216, 5.206], [8.778, 4.107, 13.174], [6.892, 3.44, 7.067], [3.595, 4.549, 13.12], [9.544, 8.254, 8.163], [1.056, 6.641, 5.832], [9.472, 8.606, 10.712], [0.683, 10.171, 9.301], [0.477, 1.514, 11.049], [3.296, 7.754, 7.811], [2.926, 1.389, 6.685], [8.011, 1.134, 6.946], [1.324, 3.394, 13.697], [5.259, 5.602, 11.426], [10.473, 7.84, 5.649], [5.292, 7.533, 5.914], [9.605, 1.288, 6.918], [10.063, 10.273, 6.536], [5.274, 0.503, 9.642], [0.107, 3.94, 6.198], [7.954, 8.522, 6.059], [10.096, 2.412, 5.81], [7.714, 5.305, 13.137], [3.232, 0.293, 16.579], [0.086, 6.214, 14.75], [1.865, 4.077, 20.714], [8.585, 0.576, 22.096], [7.033, 2.508, 17.06], [4.583, 7.582, 20.521], [3.338, 0.578, 22.106], [5.999, 2.328, 20.995], [7.371, 5.899, 14.595], [1.86, 9.39, 17.241], [9.956, 3.998, 18.323], [9.836, 4.08, 20.51], [0.587, 2.313, 18.877], [9.834, 0.579, 20.514], [4.634, 2.332, 22.472], [5.755, 9.225, 18.708], [4.584, 0.582, 20.518], [0.752, 5.828, 20.996], [8.544, 9.498, 18.198], [9.808, 8.603, 13.161], [5.853, 7.353, 16.936], [9.833, 7.58, 20.511], [1.864, 7.58, 20.716], [6.129, 0.661, 17.102], [9.882, 2.331, 22.47], [7.442, 9.329, 22.52], [7.442, 5.824, 22.525], [6.833, 9.207, 16.739], [5.999, 9.328, 20.998], [8.648, 2.162, 18.156], [5.891, 2.454, 18.866], [2.191, 2.329, 22.531], [9.687, 7.724, 18.42], [9.77, 0.566, 18.453], [3.438, 2.394, 18.28], [2.192, 9.329, 22.53], [8.478, 7.375, 16.737], [3.336, 7.579, 22.108], [7.114, 0.578, 20.704], [4.584, 4.086, 20.52], [1.864, 0.579, 20.718], [3.198, 7.908, 16.647], [0.751, 2.328, 20.999], [0.518, 9.273, 18.914], [0.109, 4.874, 13.308], [8.276, 4.483, 17.32], [9.883, 9.325, 22.47], [8.588, 7.575, 22.097], [7.028, 5.805, 16.52], [7.441, 2.326, 22.519], [4.479, 0.548, 18.306], [4.416, 7.538, 18.351], [0.75, 9.328, 20.999], [10.03, 8.175, 15.172], [7.114, 4.078, 20.705], [1.238, 9.146, 15.039], [5.768, 5.805, 18.92], [3.31, 5.672, 18.015], [7.111, 7.576, 20.712], [3.336, 4.078, 22.107], [9.883, 5.826, 22.467], [8.587, 4.076, 22.095], [0.04, 5.879, 18.872], [0.531, 0.471, 16.943], [4.634, 5.829, 22.482], [5.765, 4.132, 16.718], [2.191, 5.829, 22.527], [4.564, 4.133, 18.415], [0.564, 7.68, 16.957], [8.45, 9.734, 15.324], [4.636, 9.331, 22.476], [5.997, 5.826, 21.003], [3.243, 9.368, 18.737], [1.989, 5.966, 16.255], [7.619, 0.484, 12.995], [0.76, 4.15, 16.861], [3.624, 8.968, 14.638], [2.941, 6.82, 14.287], [1.461, 5.879, 12.245], [1.879, 2.239, 16.83], [0.493, 0.023, 12.594], [4.164, 1.021, 10.744]]}, "notes_on_the_results": {"known_limit": "Where our DFT code holds a lanthanide's 4f shell in the core, it uses pslibrary's PAW files with an added f projector. That projector was set by agreement with VASP, so a repeat in VASP isn't wholly independent. "}, "run_times": ["melt and quench of 2 cells with the learned potential PET-MAD, 64 runs (154 atoms): 1,901 to 5,498 s each on 4 vCPUs (AMD EPYC, Intel Xeon).", "r²SCAN relaxation in our DFT code, 128 runs (154 atoms): 103 to 530 s each on 16 vCPUs (AMD EPYC, Intel Xeon).", "HSE06 single point in our DFT code, 4 runs (154 atoms): 610 to 1,066 s each on 16 vCPUs (AMD EPYC, Intel Xeon)."]}